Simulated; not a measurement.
{"formula": "Pu3Sb", "space_group": "Pm-3m", "property": "Bader charges", "method": {"name": "r²SCAN+rVV10, with Bader's analysis of the density", "program": "our DFT code", "known_error": "In our tests on over 100 crystals, our DFT code's and VASP's mean charges of an element differed by 0.01 e in the median, and by about 0.3 e at most, in perchlorates, where our DFT code's match a calculation with all the electrons."}, "notes": ["A Bader charge is not an oxidation state: in a salt it's usually smaller, and in an alloy it also counts how the atoms share the space.", "Our own script averages the atoms' charges, and gives any maximum of the density on a bond between two like atoms of a non-metal or metalloid to those atoms.", "Electrons between the atoms, as in an electride, count as an atom's unless the density has a maximum there.", "The values leave out spin–orbit coupling.", "The remaining notes are on the crystal's structure and ground state.", "A partly filled 5f shell has several states in r²SCAN, and a calculation can end in one that is up to 0.1 eV per atom above the lowest, with another gap and another ranking of the magnetic orders. In our tests, r²SCAN's volumes for metals with moments on plutonium ran from 6% too small to 10% too large.", "The ground state's moments on plutonium are the spins alone, without the orbital moments that spin–orbit coupling brings. The real moments on plutonium, and their order, may be quite different, and in many such metals they vanish.", "DFT can miss strong correlation in the 5f bands of plutonium, so the real states at the Fermi level may be quite different.", "r²SCAN+rVV10 can give a metal moments that are too large, or that the real one lacks, and can choose the wrong order."], "caution": "The crystal's structure or ground state is in some doubt; see the notes after the results.", "structure": {"cell": {"a": 4.73}, "sites": [["Pu", "3c", 0, 0.5, 0.5], ["Sb", "1a", 0, 0, 0]], "relaxed_in": "r²SCAN+rVV10", "starting_structure": "a calculated one from the Alexandria database"}, "values": {"mean_charges_e": {"Pu": 0.5, "Sb": -1.5}, "mean_basin_volumes_Å3": {"Pu": 24.6, "Sb": 32.1}}, "ground_state": {"method": "r²SCAN+rVV10", "program": "our DFT code", "energy_above_hull_meV_per_atom": 0, "magnetic_order": "ferromagnetic"}, "notes_on_the_results": {"notes": ["The remaining notes are on the crystal's structure and ground state.", "Spin–orbit coupling takes the ground state's density of states at the Fermi level from 3.00 to 1.58 per eV per atom. So large a change may come from a sharp peak, and is then unreliable."]}, "run_times": {"this_property": ["Our DFT code, r²SCAN+rVV10 single point with Bader charges (4 atoms, 2,048 k-points, spin-polarised): 2.2 min on 4 vCPUs (Intel Xeon)."]}}